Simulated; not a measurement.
{"formula": "Ba3Ga2", "space_group": "P6_3/m", "property": "relaxed structure and formation energy", "method": {"name": "r²SCAN", "program": "dft", "known_error": "On alloys and other crystals with few anions or none in our tests, it missed measured formation enthalpies by 0.05 eV per atom and volumes by 1.5% on average. Its competing phases and elements may have used any of our builds. Put on one zero, their energies agreed within 0.13 meV per atom in nine of ten, but about one magnetic run in fifty ended in another state."}, "notes": ["A learned potential took the relaxation's first steps, and DFT finished it. No distortion of lower symmetry was looked for, except any that an order of spins or orbitals brings, so the crystal may be unstable against one.", "The hull is built from a list of measured and predicted phases of these elements, in the same method. Most of those were relaxed by a learned potential and then loosely by DFT, which in a few left the potential's cell as it was.", "The states at the Fermi level are averaged over about 0.1 eV.", "A label such as Ga1 counts that element's sites, in the structure's order.", "The formation energy is relative to bcc Ba and α-Ga."], "caution": "Some of these results are doubtful; see the notes after them.", "values": {"formation_energy_eV_per_atom": -0.338, "energy_above_hull_meV_per_atom": 63, "cohesive_energy_eV_per_atom": 2.7, "band_gap_eV": 0.0, "states_at_fermi_level_per_eV_per_atom": 0.61, "unenhanced_sommerfeld_coefficient_mJ_per_K2_per_mol_of_atoms": 1.44, "density_g_per_cm3": 4.62, "volume_Å3_per_atom": 39.67, "magnetic_order": "antiferromagnetic", "kind_of_order_is_decided_in_this_method": true, "net_moment_μB_per_formula_unit": 0.0, "dimensions_of_bonding": 3, "is_polar": false, "nearest_neighbours_Å": {"Ga–Ga": 2.49, "Ba–Ga": 3.55}, "neighbours": {"Ba": "5 Ga (4 at 3.55 and 1 at 3.88 Å) and 8 Ba (4 at 4.16, 2 at 4.30 and 2 at 4.37 Å)", "Ga1": "2 Ga at 2.49 Å (180° apart) and 6 Ba at 3.55 Å", "Ga2": "9 Ba (6 at 3.55 and 3 at 3.88 Å) [tricapped trigonal prism]"}, "lowest_mixture_of_other_formulas": [{"formula": "Ba8Ga7", "space_group": "P2_13", "share_of_atoms": 0.857, "formation_energy_eV_per_atom": -0.468, "structure_is_from": "the Materials Project"}, {"formula": "Ba", "share_of_atoms": 0.143}], "energy_above_that_mixture_meV_per_atom": 63}, "structure": {"cell": {"a": 9.589, "c": 4.982}, "sites": [["Ba", "6h", 0.3844, 0.0948, 0.25], ["Ga", "2b", 0, 0, 0], ["Ga", "2c", "1/3", "2/3", 0.25]], "relaxed_in": "r²SCAN", "before_relaxation": {"source": "a calculated one from the Open Quantum Materials Database", "space_group": "P6_3/m", "cell": {"a": 9.43, "c": 5.093}, "sites": [["Ba", "6h", 0.3841, 0.0809, 0.25], ["Ga", "2b", 0, 0, 0], ["Ga", "2c", "1/3", "2/3", 0.25]]}}, "notes_on_the_results": {"notes": ["Another structure of this formula, one built by analogy with a form of Eu₃Ga₂, in space group C2/c, lies 63 meV per atom below the crystal. That structure has a formation energy of −0.400 eV per atom and 36.9 Å³ per atom, and is listed with 10 atoms in its primitive cell. On its own mesh of k-points, that structure's gap is zero in r²SCAN.", "DFT often gives a metal weak moments that the real one lacks, so this one's may not be real."]}, "run_times": {"relaxation_and_ground_state": ["The learned potential PET-MAD, first guess at the structure, which DFT may not use (10 atoms): 9 s on 4 vCPUs (AMD EPYC).", "r²SCAN single point, 5 runs (10 atoms): from 10 s (112 k-points, light settings) to 72 s (112 k-points, spin-polarised, light settings) on 4 vCPUs (Intel Xeon), summing to 3.1 min.", "r²SCAN single point, 3 runs (20 atoms, spin-polarised, light settings): from 26 s (4×4×4 k-mesh) to 38 s (56 k-points) on 16 vCPUs (Intel Xeon), summing to 1.7 min.", "r²SCAN relaxation, 5 runs (spin-polarised): from 27 s (20 atoms, 4×4×4 k-mesh, 2 steps) to 94 s (20 atoms, 135 k-points, 4 steps) on 16 vCPUs (Intel Xeon), summing to 4.6 min.", "r²SCAN single point with band energies (20 atoms, 135 k-points, bands at 72 k-points, spin-polarised): 2.1 min on 16 vCPUs (Intel Xeon).", "Together these used 2.5 vCPU-hours."]}}